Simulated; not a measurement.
{"formula": "CsPdScCl6", "space_group": "P312", "property": "relaxed structure and formation energy", "method": {"name": "r²SCAN+rVV10", "program": "dft"}, "notes": ["A learned potential took the relaxation's first steps, and DFT finished it. No distortion of lower symmetry was looked for, except any that an order of spins or orbitals brings, so the crystal may be unstable against one.", "The hull is built from a list of measured and predicted phases of these elements, in the same method. Most of those were relaxed by a learned potential and then loosely by DFT, which in a few left the potential's cell as it was.", "In our tests the cohesive energies of 22 transition metals missed by 0.4 eV per atom on average, and a compound carries its elements' errors in proportion.", "Our list of phases has no other structure of this formula, so none was compared.", "Without a U, the gap in r²SCAN+rVV10 of a compound with moments on an open d shell can be several times too narrow.", "r²SCAN+rVV10 can choose the wrong magnetic order, or give one to a crystal that really has none."], "caution": "Some of these results are doubtful; see the notes after them.", "structure": {"cell": {"a": 6.436, "c": 7.857}, "sites": [["Cs", "1a", 0, 0, 0], ["Pd", "1d", "1/3", "2/3", 0.5], ["Sc", "1f", "2/3", "1/3", 0.5], ["Cl", "6l", 0.3653, 0.0038, 0.6829]], "relaxed_in": "r²SCAN+rVV10", "before_relaxation": {"source": "a calculated one from the Alexandria database", "space_group": "P312", "cell": {"a": 6.596, "c": 7.875}, "sites": [["Cs", "1a", 0, 0, 0], ["Pd", "1d", "1/3", "2/3", 0.5], ["Sc", "1f", "2/3", "1/3", 0.5], ["Cl", "6l", 0.3747, 0.0048, 0.6831]]}}, "values": {"formation_energy_eV_per_atom": -1.853, "energy_above_hull_meV_per_atom": 77, "cohesive_energy_eV_per_atom": 3.78, "band_gap_eV": 1.45, "gap_is_direct": false, "least_direct_gap_eV": 2.21, "density_g_per_cm3": 2.93, "volume_Å3_per_atom": 31.32, "magnetic_order": "ferromagnetic", "kind_of_order_is_decided_in_this_method": false, "net_moment_μB_per_formula_unit": 2.0, "dimensions_of_bonding": 3, "is_polar": false, "nearest_neighbours_Å": {"Sc–Cl": 2.49, "Pd–Cl": 2.52, "Cs–Cl": 3.42}, "neighbours": {"Cs": "6 Cl at 3.42 Å", "Pd": "6 Cl at 2.52 Å [PdCl₆ octahedron, angles 84 to 95°]", "Sc": "6 Cl at 2.49 Å [ScCl₆ octahedron, angles 85 to 95°]", "Cl": "1 Sc at 2.49 Å, 1 Pd at 2.52 Å (Sc–Cl–Pd 96°) and 1 Cs at 3.42 Å"}, "shortest_distances_of_other_pairs_Å": {"Pd–Sc": 3.72}, "lowest_mixture_of_other_formulas": [{"formula": "Cs3Sc2Cl9", "space_group": "R-3c", "share_of_atoms": 0.518, "formation_energy_eV_per_atom": -2.547, "structure_is_from": "the Materials Project"}, {"formula": "PdCl2", "space_group": "P2_1/c", "share_of_atoms": 0.333, "formation_energy_eV_per_atom": -0.712, "structure_is_from": "the Materials Project"}, {"formula": "ScCl3", "space_group": "R-3", "share_of_atoms": 0.148, "formation_energy_eV_per_atom": -2.51, "structure_is_from": "the Materials Project"}], "energy_above_that_mixture_meV_per_atom": 77}, "notes_on_the_results": {"notes": ["Another state ties with parallel spins, which are shown by convention.", "The lowest orders that were compared lie within 1 meV per magnetic atom of each other, so in this method the crystal would order only below about 10 K, if at all, unless other pairs of spins couple more strongly.", "Through its 6 Cl, Pd shares edges with 3 Sc. Through its 6 Cl, Sc shares edges with 3 Pd. That count leaves out Cs.", "The formation energy is relative to bcc Cs, fcc Pd (ferromagnetic in r²SCAN+rVV10, unlike the real metal; the moments lower that metal by about 10 meV per Pd atom), hcp Sc (ferromagnetic in r²SCAN+rVV10, unlike the real metal; the moments lower that metal by about 40 meV per Sc atom) and Cl₂ molecules.", "The magnetic order is undecided, since the lowest states are too close to rank with confidence.", "The band gap runs from the top of the valence bands at a point near k = (0.33, 0.33, 0.25) in the majority spin to the bottom of the conduction bands at a point near k = (0.67, −0.33, 0.1) in the other. At their nearest, the two edges' k-points lie 0.28 Å⁻¹ apart. The least direct gap within one spin lies at a point near k = (0.67, −0.33, 0.08). Here k is in the reciprocal axes of the conventional cell."], "on_the_method": {"known_error": "On compounds with a large volume per atom in our tests, it missed measured formation enthalpies by 0.06 eV per atom and volumes by 1.7% on average. Its competing phases and elements may have used any of our builds. Put on one zero, their energies agreed within 0.13 meV per atom in nine of ten, but about one magnetic run in fifty ended in another state."}}, "run_times": {"relaxation_and_ground_state": ["The learned potential PET-MAD, first guess at the structure, which DFT may not use (9 atoms): 15 s on 4 vCPUs (AMD EPYC).", "r²SCAN+rVV10 single point, 7 runs: from 4 s (9 atoms, 3×3×3 k-mesh, light settings) to 15 s (18 atoms, 12 k-points, spin-polarised, light settings) on 4 vCPUs (AMD EPYC), summing to 61 s.", "r²SCAN+rVV10 single point, 3 runs (spin-polarised): from 7 s (9 atoms, 192 k-points) to 12 s (18 atoms, 96 k-points) on 16 vCPUs (AMD EPYC), summing to 28 s.", "r²SCAN+rVV10 relaxation (9 atoms, 48 k-points, spin-polarised, 4 steps): 6 s on 16 vCPUs (AMD EPYC).", "r²SCAN+rVV10 single point with band energies, 2 runs (9 atoms, 192 k-points, spin-polarised): 8 s (bands at 19 k-points) and 10 s (bands at 35 k-points) on 16 vCPUs (AMD EPYC).", "Together these used 19 vCPU-minutes."]}}